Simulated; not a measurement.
{"material": "amorphous Al₆₉Si₂₃La₈ oxide", "family": "amorphous high-κ oxides", "design": {"base": "Al", "second": "La", "second_percent": 8, "third": "Si", "third_percent": 23, "fourth": null, "fourth_percent": 0, "nitrogen": 0}, "nominal_atomic_percent": {"Al": 26.39, "La": 3.06, "O": 61.76, "Si": 8.8}, "method": "One cell of this glass, which learned potentials quenched from the melt and DFT then relaxed. One cell's values scatter about the glass's. Springs kept the hot anions from pairing. So fast a quench leaves more disorder than a real glass has, and the composition may really crystallise or unmix. VASP then calculated the cells in r²SCAN+rVV10 at one k-point, without spin. A cell counts as relaxed if no force is over 0.15 eV/Å. A learned potential proposes how the ions follow a strain or a field, and directions in which it slides are pinned. That can leave one cell's modulus a fifth too high. The moduli are Voigt's averages, an upper bound. Neighbours are counted within 1.32 times the cation's usual distance to its three nearest anions, and their means are over the cations. The mean bond length averages each kind of bond's median. The formation energy is from the elements' crystals and molecules, whose runs had their own cutoff and k-meshes, with no correction. The electrons' responses are plain r²SCAN's. The spectrum is of independent electrons on a finer mesh, with the empty bands raised by HSE06's shift. Tauc's line is fitted where α is 30,000 to 200,000 per cm, and no gap is given where it ends well below the cells' lowest transitions. The index is at 633 nm, from ε∞ in a finite field, with that spectrum's dispersion.", "check_against_measurements": {"summary": "Against measurements on dense films and bulk glasses of oxides and oxynitrides, this method's mean error, and its root-mean-square error in a change, were: density 1% low and 5% (45 cases); Young's modulus 18% low and 21% (29 cases); index 1% high and 3% (34 cases); dielectric constant κ 3% low and 37% (76 cases); Tauc gap 13% low and 23% (31 cases, and 1 with no value). Over amorphous materials of all sorts, they were 1% high and 2% for 50 bond lengths, and 1% high and 13% for 53 coordination numbers. No formation energy or thermal conductivity was compared.", "properties": {"density": {"bar": "met", "least_change_taken_as_resolved": "12%"}, "Young's modulus": {"bar": "missed, with an error in a change of 21% (23% among films), against a bar of 11% and 64% for predicting no change", "least_change_taken_as_resolved": "26%"}, "refractive index": {"bar": "missed, with an error in a change of 4.1% among films, against a bar of 3.5% and 19% for predicting no change", "least_change_taken_as_resolved": "7%"}, "dielectric constant κ": {"bar": "missed, with an error in a change of 37% (45% among films), against a bar of 15% and 90% for predicting no change", "least_change_taken_as_resolved": "57%"}, "Tauc gap": {"bar": "missed, with an error in a change of 23%, against a bar of 9% and 39% for predicting no change", "least_change_taken_as_resolved": "26%"}, "mean bond length": {"bar": "missed, with an error in a change of 2.7% among films, against a bar of 2% and 22% for predicting no change", "least_change_taken_as_resolved": "4%"}, "mean coordination number": {"bar": "missed, with an error in a change of 13% (15% among films), against a bar of 10% and 69% for predicting no change", "least_change_taken_as_resolved": "17%"}}}, "atoms_in_the_cell": {"Al": 27, "La": 3, "O": 63, "Si": 9}, "density_g_per_cm3": 3.206, "youngs_modulus_gpa": 96.482, "mean_coordination": 4.538, "mean_bond_length_angstrom": 1.854, "formation_energy_ev_per_atom": -3.184, "static_dielectric_constant": 8.652, "refractive_index": 1.653, "tauc_gap_ev": 6.391, "bulk_modulus_gpa": 86.85, "shear_modulus_gpa": 36.69, "electronic_dielectric_constant": 2.698, "hse06_gap_between_levels_at_gamma_ev": 5.312, "failures": [], "structure_from_the_learned_potential": {"cubic_cell_side_angstrom": 10.759, "positions_angstrom": {"Al": [[0.363, 4.78, 1.676], [8.432, 8.028, 5.862], [6.907, 0.86, 2.886], [8.421, 3.664, 1.928], [6.433, 6.395, 9.186], [5.101, 5.767, 4.69], [7.045, 3.524, 9.915], [2.756, 1.183, 3.342], [7.033, 0.117, 5.615], [4.319, 4.747, 10.628], [0.426, 3.863, 7.478], [2.339, 2.969, 5.863], [0.388, 2.403, 3.286], [1.882, 2.545, 0.43], [9.528, 10.274, 3.918], [5.479, 9.214, 9.791], [3.483, 4.284, 2.368], [0.846, 1.192, 8.285], [6.027, 1.387, 8.392], [0.504, 8.296, 4.304], [1.874, 5.422, 4.29], [3.167, 0.303, 9.343], [4.366, 7.668, 7.237], [3.974, 0.589, 6.765], [9.984, 3.712, 9.841], [9.141, 6.559, 8.665], [9.697, 10.624, 10.503]], "La": [[0.56, 8.956, 7.539], [4.085, 7.945, 1.741], [7.807, 4.228, 6.466]], "O": [[1.626, 1.98, 2.085], [4.981, 6.428, 6.244], [10.654, 6.323, 1.104], [8.531, 3.833, 0.103], [3.399, 3.446, 0.665], [5.965, 1.311, 4.338], [4.037, 2.417, 5.885], [8.128, 6.665, 4.75], [10.705, 10.501, 9.092], [0.091, 9.458, 3.006], [0.052, 0.233, 1.045], [3.882, 9.722, 10.213], [10.564, 7.488, 9.501], [10.032, 3.23, 6.106], [7.429, 5.916, 7.873], [1.297, 5.135, 8.32], [6.305, 0.1, 1.433], [7.827, 10.475, 3.831], [2.109, 6.626, 10.36], [4.135, 9.247, 6.435], [10.719, 0.625, 6.694], [8.019, 7.587, 2.126], [6.046, 4.947, 10.18], [5.805, 0.623, 6.796], [1.614, 4.54, 5.736], [4.29, 1.326, 8.489], [3.837, 8.408, 3.859], [3.435, 0.204, 4.821], [3.847, 5.319, 9.071], [5.844, 4.038, 4.839], [7.282, 9.245, 6.133], [5.894, 6.688, 3.41], [9.819, 8.962, 5.113], [5.439, 7.812, 8.694], [6.165, 8.319, 0.42], [4.19, 5.649, 1.383], [2.368, 10.743, 7.752], [1.702, 2.554, 7.381], [7.822, 5.063, 2.672], [10.464, 2.529, 8.713], [6.097, 2.171, 10.488], [2.702, 7.379, 7.868], [7.608, 2.264, 2.312], [3.61, 5.279, 3.949], [1.298, 8.595, 0.863], [2.466, 10.394, 2.367], [1.928, 1.349, 9.956], [6.459, 10.669, 9.497], [1.733, 4.541, 2.7], [10.073, 1.22, 4.198], [7.945, 6.939, 10.089], [6.996, 2.908, 8.249], [8.46, 1.082, 10.612], [9.421, 7.5, 7.211], [1.741, 8.975, 5.326], [4.046, 2.651, 3.245], [1.676, 2.126, 4.479], [9.618, 4.837, 8.497], [0.593, 3.779, 0.219], [0.813, 6.699, 3.961], [8.209, 1.421, 6.013], [8.776, 9.224, 0.25], [10.089, 3.628, 2.574]], "Si": [[0.685, 7.269, 0.075], [1.037, 9.958, 1.728], [5.044, 2.638, 4.589], [9.796, 1.619, 5.867], [7.801, 8.033, 0.587], [6.906, 0.81, 0.119], [2.448, 6.071, 8.823], [3.301, 9.335, 5.024], [7.497, 6.504, 3.244]]}}, "structure_relaxed_by_dft": {"cubic_cell_side_angstrom": 10.762, "positions_angstrom": {"Al": [[0.359, 4.786, 1.687], [8.411, 8.03, 5.858], [6.896, 0.871, 2.879], [8.426, 3.666, 1.916], [6.417, 6.382, 9.183], [5.098, 5.767, 4.699], [7.062, 3.514, 9.918], [2.762, 1.193, 3.332], [7.018, 0.117, 5.6], [4.352, 4.749, 10.653], [0.461, 3.865, 7.473], [2.341, 2.967, 5.861], [0.383, 2.384, 3.278], [1.887, 2.561, 0.427], [9.522, 10.266, 3.902], [5.491, 9.214, 9.786], [3.487, 4.29, 2.376], [0.85, 1.191, 8.295], [6.029, 1.384, 8.382], [0.488, 8.294, 4.312], [1.868, 5.411, 4.308], [3.165, 0.298, 9.363], [4.36, 7.688, 7.243], [3.97, 0.566, 6.778], [10.008, 3.733, 9.828], [9.131, 6.563, 8.658], [9.694, 10.632, 10.513]], "La": [[0.547, 8.966, 7.548], [4.091, 7.959, 1.735], [7.836, 4.21, 6.467]], "O": [[1.631, 1.989, 2.077], [4.949, 6.447, 6.24], [10.663, 6.334, 1.12], [8.555, 3.827, 0.092], [3.4, 3.461, 0.666], [5.964, 1.313, 4.337], [4.035, 2.423, 5.88], [8.133, 6.661, 4.747], [10.712, 10.513, 9.113], [0.102, 9.459, 3.011], [0.023, 0.247, 1.067], [3.893, 9.715, 10.219], [10.567, 7.468, 9.493], [10.045, 3.213, 6.105], [7.432, 5.897, 7.881], [1.368, 5.079, 8.368], [6.287, 0.104, 1.431], [7.823, 10.485, 3.811], [2.119, 6.636, 10.382], [4.116, 9.271, 6.443], [10.718, 0.61, 6.704], [8.026, 7.596, 2.127], [6.077, 4.937, 10.205], [5.803, 0.632, 6.786], [1.587, 4.539, 5.768], [4.294, 1.305, 8.497], [3.812, 8.405, 3.859], [3.421, 0.208, 4.812], [3.914, 5.388, 9.104], [5.858, 4.04, 4.847], [7.24, 9.237, 6.103], [5.895, 6.682, 3.418], [9.793, 8.954, 5.097], [5.457, 7.825, 8.68], [6.171, 8.314, 0.413], [4.205, 5.657, 1.401], [2.358, 10.738, 7.775], [1.71, 2.528, 7.371], [7.828, 5.072, 2.644], [10.481, 2.536, 8.714], [6.09, 2.174, 10.484], [2.699, 7.388, 7.879], [7.578, 2.286, 2.305], [3.607, 5.241, 3.982], [1.276, 8.617, 0.842], [2.466, 10.407, 2.355], [1.931, 1.355, 9.967], [6.462, 10.672, 9.492], [1.735, 4.554, 2.703], [10.083, 1.203, 4.193], [7.946, 6.935, 10.084], [7.01, 2.895, 8.252], [8.452, 1.081, 10.618], [9.394, 7.534, 7.222], [1.723, 8.979, 5.336], [4.057, 2.654, 3.234], [1.68, 2.142, 4.467], [9.66, 4.852, 8.472], [0.595, 3.791, 0.227], [0.818, 6.698, 3.978], [8.212, 1.406, 6.0], [8.784, 9.224, 0.244], [10.088, 3.621, 2.581]], "Si": [[0.68, 7.274, 0.073], [1.028, 9.971, 1.727], [5.046, 2.644, 4.589], [9.802, 1.601, 5.865], [7.809, 8.028, 0.581], [6.895, 0.812, 0.116], [2.477, 6.08, 8.846], [3.281, 9.344, 5.024], [7.499, 6.506, 3.239]]}}, "run_times": ["melt and quench on the learned potential PET-MAD-S 1.6 (with VASP's single points, to correct its pressure), 6 runs (102 atoms): 4,960 to 9,376 s each on 4 vCPUs (AMD EPYC).", "r²SCAN+rVV10 relaxation in VASP, 6 runs (102 atoms): 404 to 854 s each on 16 vCPUs (AMD EPYC).", "r²SCAN response to a field in VASP, 4 runs (102 atoms): 958 to 2,828 s each on 16 vCPUs (AMD EPYC, Intel Xeon).", "r²SCAN+rVV10 force constants in VASP, 4 runs (102 atoms): 523 to 2,156 s each on 16 vCPUs (AMD EPYC, Intel Xeon).", "r²SCAN+rVV10 elastic constants in VASP, 6 runs (102 atoms): 839 to 1,062 s each on 16 vCPUs (AMD EPYC, Intel Xeon).", "HSE06 levels in VASP, 4 runs (102 atoms): 109 to 216 s each on 16 vCPUs (AMD EPYC, Intel Xeon).", "r²SCAN optical spectrum in VASP, 4 runs (102 atoms): 351 to 837 s each on 16 vCPUs (AMD EPYC, Intel Xeon).", "r²SCAN response to a field in VASP (again, by damped steps, as the Born charges had missed their sum rule) (102 atoms): 1,314 s on 16 vCPUs (AMD EPYC)."]}